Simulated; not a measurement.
{"formula": "Cs3LiTh3Te8", "space_group": "R-3m", "property": "relaxed structure and formation energy", "method": {"name": "r²SCAN+rVV10", "program": "our DFT code"}, "notes": ["A learned potential took the relaxation's first steps, and DFT finished it. No distortion of lower symmetry was looked for, except any that an order of spins or orbitals brings, so the crystal may be unstable against one.", "The values with spin–orbit coupling rest on a further run, with no atom moved. All the others leave it out. In our tests on ThN and ThTe, the coupling raised the formation energy by 0.01 eV per atom in our DFT code, but by 0.06 and 0.03 in VASP.", "The hull is built from a list of measured and predicted phases of these elements, in the same method. Most of those were relaxed by a learned potential and then loosely by DFT, which in a few left the potential's cell as it was.", "In our tests the cohesive energies of Th to Cm missed by up to 1 eV per atom.", "A label such as Te1 counts that element's sites, in the structure's order.", "The formation energy is relative to bcc Cs, bcc Li, fcc Th and trigonal Te.", "Our list of phases has no other structure of this formula, so none was compared.", "Thorium has no stable isotope, so this crystal is radioactive.", "The gap in r²SCAN+rVV10 is typically 20 to 30% too narrow, by our tests."], "structure": {"cell": {"a": 9.112, "c": 26.836}, "sites": [["Cs", "9d", 0.5, 0, 0.5], ["Li", "3a", 0, 0, 0], ["Th", "9e", 0.5, 0, 0], ["Te", "6c", 0, 0, 0.2666], ["Te", "18h", 0.1631, 0.8369, 0.6032]], "relaxed_in": "r²SCAN+rVV10", "before_relaxation": {"source": "a calculated one from the Alexandria database", "space_group": "R-3m", "cell": {"a": 9.205, "c": 27.127}, "sites": [["Cs", "9d", 0.5, 0, 0.5], ["Li", "3a", 0, 0, 0], ["Th", "9e", 0.5, 0, 0], ["Te", "6c", 0, 0, 0.2674], ["Te", "18h", 0.1626, 0.8374, 0.6045]]}}, "values": {"formation_energy_eV_per_atom": -1.389, "energy_above_hull_meV_per_atom": 74, "cohesive_energy_eV_per_atom": 4.26, "band_gap_eV": 1.37, "gap_is_direct": false, "least_direct_gap_eV": 1.5, "density_g_per_cm3": 5.48, "volume_Å3_per_atom": 42.88, "magnetic_order": "none", "formation_energy_with_spin_orbit_eV_per_atom": -1.387, "band_gap_with_spin_orbit_eV": 1.33, "least_direct_gap_with_spin_orbit_eV": 1.43, "dimensions_of_bonding": 3, "is_polar": false, "nearest_neighbours_Å": {"Th–Te": 3.11, "Li–Te": 3.18, "Cs–Te": 3.76}, "neighbours": {"Cs": "6 Te (2 at 3.76 and 4 at 3.84 Å)", "Li": "6 Te at 3.18 Å [LiTe₆ octahedron, angles 86 to 94°]", "Th": "6 Te (4 at 3.11 and 2 at 3.18 Å) [ThTe₆ octahedron]", "Te1": "3 Th at 3.18 Å and 3 Cs at 3.76 Å", "Te2": "2 Th at 3.11 Å, 1 Li at 3.18 Å and 2 Cs at 3.84 Å"}, "lowest_mixture_of_other_formulas": [{"formula": "Cs2Th2Te5", "space_group": "Cmce", "share_of_atoms": 0.6, "formation_energy_eV_per_atom": -1.478, "structure_is_from": "Alexandria"}, {"formula": "CsLiThTe3", "space_group": "Cmcm", "share_of_atoms": 0.4, "formation_energy_eV_per_atom": -1.441, "structure_is_from": "our own calculations"}], "energy_above_that_mixture_meV_per_atom": 74}, "notes_on_the_results": {"notes": ["Through its 6 Te, Li shares edges with 6 Th. Through its 6 Te, Th shares edges with 2 Li and 4 Th. That count leaves out Cs.", "No moments survive from a start with parallel spins.", "The band gap is indirect, from the zone-boundary point k = (0, 0.5, 1) to Γ. The least direct gap lies at the zone-boundary point k = (0, 0.5, 1). Here k is in the reciprocal axes of the conventional cell."], "on_the_method": {"known_error": "On compounds with a large volume per atom in our tests, it missed measured formation enthalpies by 0.06 eV per atom and volumes by 1.7% on average. Its competing phases and elements may have used any of our builds. Put on one zero, their energies agreed within 0.13 meV per atom in nine of ten, but about one magnetic run in fifty ended in another state."}}, "run_times": {"relaxation_and_ground_state": ["The learned potential PET-MAD, first guess at the structure, which DFT may not use (15 atoms): 11 s on 4 vCPUs (AMD EPYC).", "Our DFT code, r²SCAN+rVV10 single point, 2 runs (15 atoms, 16 k-points): 8 s and 14 s (spin-polarised) on 4 vCPUs (AMD EPYC).", "Our DFT code, r²SCAN+rVV10 relaxation, 2 runs (15 atoms): 6 s (4×4×4 k-mesh, 2 steps) and 8 s (16 k-points, 5 steps) on 16 vCPUs (AMD EPYC).", "Our DFT code, r²SCAN+rVV10 single point with band energies (15 atoms, 16 k-points, bands at 26 k-points): 8 s on 16 vCPUs (AMD EPYC).", "Our DFT code, r²SCAN+rVV10 single point with band energies (15 atoms, 16 k-points, bands at 8 k-points): 13 s on 4 vCPUs (AMD EPYC).", "Our DFT code, r²SCAN+rVV10+SOC single point with band energies (15 atoms, 16 k-points, bands at 9 k-points): 10 s on 16 vCPUs (AMD EPYC).", "Together these used 12 vCPU-minutes."]}}